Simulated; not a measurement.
{"formula": "Sr2La3Si7", "space_group": "P-62m", "property": "relaxed structure and formation energy", "method": {"name": "r²SCAN", "program": "dft", "known_error": "On alloys and other crystals with few anions or none in our tests, it missed measured formation enthalpies by 0.05 eV per atom and volumes by 1.5% on average. Its competing phases and elements may have used any of our builds. Put on one zero, their energies agreed within 0.13 meV per atom in nine of ten, but about one magnetic run in fifty ended in another state."}, "notes": ["A learned potential took the relaxation's first steps, and DFT finished it. No distortion of lower symmetry was looked for, except any that an order of spins or orbitals brings, so the crystal may be unstable against one.", "The hull is built from a list of measured and predicted phases of these elements, in the same method. Most of those were relaxed by a learned potential and then loosely by DFT, which in a few left the potential's cell as it was.", "The states at the Fermi level are averaged over about 0.1 eV.", "A label such as Si1 counts that element's sites, in the structure's order.", "The formation energy is relative to fcc Sr (ferromagnetic in r²SCAN, unlike the real metal; the moments lower that metal by about 8 meV per Sr atom), double hcp La and diamond Si.", "Our list of phases has no other structure of this formula, so none was compared."], "values": {"formation_energy_eV_per_atom": -0.657, "energy_above_hull_meV_per_atom": 28, "cohesive_energy_eV_per_atom": 4.66, "band_gap_eV": 0.0, "states_at_fermi_level_per_eV_per_atom": 0.37, "unenhanced_sommerfeld_coefficient_mJ_per_K2_per_mol_of_atoms": 0.87, "density_g_per_cm3": 4.37, "volume_Å3_per_atom": 24.96, "magnetic_order": "none", "dimensions_of_bonding": 3, "is_polar": false, "nearest_neighbours_Å": {"Si–Si": 2.44, "La–Si": 3.08, "Sr–Si": 3.4}, "neighbours": {"Sr": "9 Si (3 at 3.40 and 6 at 3.45 Å), 6 La at 4.04 Å and 2 Sr at 4.12 Å", "La": "9 Si at 3.08 to 3.28 Å, 4 Sr at 4.04 Å and 4 La (2 at 4.04 and 2 at 4.12 Å)", "Si1": "3 Si at 2.44 Å and 6 La at 3.11 Å", "Si2": "3 Si at 2.44 Å, 4 La at 3.16 Å and 2 Sr at 3.40 Å", "Si3": "2 Si at 2.44 Å (115° apart), 3 La (1 at 3.08 and 2 at 3.28 Å) and 4 Sr at 3.45 Å"}, "lowest_mixture_of_other_formulas": [{"formula": "La3Si5", "space_group": "P-62c", "share_of_atoms": 0.667, "formation_energy_eV_per_atom": -0.753, "structure_is_by_analogy": true}, {"formula": "SrSi", "space_group": "Cmcm", "share_of_atoms": 0.333, "formation_energy_eV_per_atom": -0.547, "structure_is_from": "the Materials Project"}], "energy_above_that_mixture_meV_per_atom": 28}, "structure": {"cell": {"a": 9.163, "c": 4.119}, "sites": [["Sr", "2c", "1/3", "2/3", 0], ["La", "3g", 0.2547, 0, 0.5], ["Si", "1a", 0, 0, 0], ["Si", "3f", 0.7334, 0, 0], ["Si", "3g", 0.5909, 0, 0.5]], "relaxed_in": "r²SCAN", "before_relaxation": {"source": "a calculated one, made by putting other elements into a structure from the Materials Project or the Crystallography Open Database and relaxing it with the learned potential PET-OMat", "space_group": "P-62m", "cell": {"a": 9.182, "c": 4.073}, "sites": [["Sr", "2c", "1/3", "2/3", 0], ["La", "3g", 0.2534, 0, 0.5], ["Si", "1a", 0, 0, 0], ["Si", "3f", 0.7358, 0, 0], ["Si", "3g", 0.5911, 0, 0.5]]}}, "notes_on_the_results": {"notes": ["No lower state came from starting with parallel or opposed spins."]}, "run_times": {"relaxation_and_ground_state": ["The learned potential PET-MAD, first guess at the structure, which DFT may not use (12 atoms): 16 s on 4 vCPUs (AMD EPYC).", "r²SCAN single point, 6 runs (12 atoms): from 13 s (144 k-points, light settings) to 32 s (54 k-points, spin-polarised) on 4 vCPUs (AMD EPYC), summing to 2.2 min.", "r²SCAN single point, 5 runs (spin-polarised, light settings): from 13 s (12 atoms, 144 k-points) to 17 s (24 atoms, 72 k-points) on 16 vCPUs (AMD EPYC), summing to 75 s.", "r²SCAN relaxation (12 atoms, 144 k-points, 4 steps): 10 s on 16 vCPUs (AMD EPYC).", "r²SCAN single point with band energies (12 atoms, 250 k-points, bands at 92 k-points): 13 s on 16 vCPUs (AMD EPYC).", "Together these used 36 vCPU-minutes."]}}